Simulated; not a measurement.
{"formula": "Pt2NbGa", "space_group": "P6_3/mmc", "property": "orbital make-up of the electronic states", "method": {"name": "r²SCAN, with Löwdin's projections of the states", "program": "our DFT code", "known_error": "In our tests on 61 crystals, our DFT code and VASP agreed within 0.05 eV on a centre and 1 point on a share nine times in ten, but another choice of orbitals often changes a share by 10 to 60% of itself, and typically moves a centre by 0.1 eV, or by 0.3 for an early metal's d and 0.7 for a metal's p."}, "notes": ["Our DFT code projects the states on free atoms' orbitals, made orthogonal by Löwdin's method, and our own script averages over energy, so counts and shares are approximate.", "A shell's centre is the mean energy of the middle 80% of its filled states, over all its element's atoms, and its marks are the means around their 10% and 90% points. Its count includes its share of the bonds, so a formally empty shell has one too.", "Energies are from the Fermi level, and states are counted down to −12 eV, or −17 for Nb 4d, Ga 4s and Ga 4p. A shell may have gaps between its marks, so its centre is a mean and needn't be a level. Weight in a distant band can pull a mark far out, and the centre too.", "Densities of states are of both spins, and are converged to about 5%, except beside narrow peaks and in dips. Those at the Fermi level are averaged over about 0.1 eV, so beside a steep edge they take in its tail.", "The rest of the states lies in shells that aren't named, such as most elements' outer s, or in no orbital, as between the atoms. Most metals' empty p shells aren't projected on, so their neighbours' counts and shares take in part of that weight.", "These states are calculated without spin–orbit coupling, which would split Pt 5d."], "values": {"filled_shells": {"Pt 5d": {"electrons_per_atom": 8.8, "centre_eV": -4.66, "lower_mark_eV": -6.7, "upper_mark_eV": -2.5}, "Nb 4d": {"electrons_per_atom": 4.1, "centre_eV": -3.3, "lower_mark_eV": -6.9, "upper_mark_eV": -0.8}, "Ga 4s": {"electrons_per_atom": 1.2, "centre_eV": -8.02, "lower_mark_eV": -10.2, "upper_mark_eV": -2.7}, "Ga 4p": {"electrons_per_atom": 2.4, "centre_eV": -4.41, "lower_mark_eV": -7.6, "upper_mark_eV": -1.2}}, "states_at_the_fermi_level_per_eV_per_atom": 0.65, "mean_states_per_eV_per_atom_in_ranges_from_the_fermi_level": {"−1.5 to 0 eV": 0.37, "−0.3 to 0 eV": 0.23, "0 to 0.3 eV": 1.06, "0 to 1.5 eV": 0.97}, "shares_at_the_fermi_level_percent": {"Nb 4d": 50, "Pt 5d": 33, "Ga 4p": 12, "Ga 4s": 2, "the rest": 3}, "states_at_the_fermi_level_per_eV_per_atom_of_its_element": {"Pt 5d": 0.43, "Nb 4d": 1.3, "Ga 4s": 0.046, "Ga 4p": 0.31}}, "structure": {"cell": {"a": 4.255, "c": 8.359}, "sites": [["Pt", "4f", "1/3", "2/3", 0.588], ["Nb", "2c", "1/3", "2/3", 0.25], ["Ga", "2a", 0, 0, 0]], "relaxed_in": "r²SCAN", "starting_structure": "a calculated one from the Alexandria database"}, "ground_state": {"method": "r²SCAN", "program": "our DFT code", "energy_above_hull_meV_per_atom": 65, "magnetic_order": "none"}, "notes_on_the_results": {"notes": ["Within 1.5 eV of the Fermi level the density of states, per eV and atom and averaged over about 0.1 eV, is highest (1.76) at +0.85 eV. It stays above half of that from +0.68 to +1.23 eV. Within 1.5 eV of the Fermi level it is lowest (0.14) at −0.25 eV."]}, "run_times": {"this_property": ["Our DFT code, r²SCAN single point with density of states (8 atoms, 500 k-points, 2,592-point k-mesh for the density of states): 45 s on 4 vCPUs (Intel Xeon)."]}}